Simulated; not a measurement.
{"formula": "BaCaMg10", "space_group": "Pmmm", "property": "relaxed structure and formation energy", "method": {"name": "r²SCAN", "program": "dft", "known_error": "On alloys and other crystals with few anions or none in our tests, it missed measured formation enthalpies by 0.05 eV per atom and volumes by 1.5% on average. Its competing phases and elements may have used any of our builds. Put on one zero, their energies agreed within 0.13 meV per atom in nine of ten, but about one magnetic run in fifty ended in another state."}, "notes": ["A learned potential took the relaxation's first steps, and DFT finished it. No distortion of lower symmetry was looked for, except any that an order of spins or orbitals brings, so the crystal may be unstable against one.", "The hull is built from a list of measured and predicted phases of these elements, in the same method. Most of those were relaxed by a learned potential and then loosely by DFT, which in a few left the potential's cell as it was.", "The states at the Fermi level are averaged over about 0.1 eV.", "A label such as Mg1 counts that element's sites, in the structure's order.", "The formation energy is relative to bcc Ba, fcc Ca and hcp Mg.", "Our list of phases has no other structure of this formula, so none was compared."], "values": {"formation_energy_eV_per_atom": -0.041, "energy_above_hull_meV_per_atom": 44, "cohesive_energy_eV_per_atom": 1.81, "band_gap_eV": 0.0, "states_at_fermi_level_per_eV_per_atom": 0.58, "unenhanced_sommerfeld_coefficient_mJ_per_K2_per_mol_of_atoms": 1.36, "density_g_per_cm3": 2.08, "volume_Å3_per_atom": 27.94, "magnetic_order": "none", "dimensions_of_bonding": 3, "is_polar": false, "nearest_neighbours_Å": {"Mg–Mg": 3.04, "Ca–Mg": 3.48, "Ba–Mg": 3.64}, "neighbours": {"Ba": "18 Mg at 3.64 to 4.04 Å", "Ca": "18 Mg at 3.48 to 3.99 Å", "Mg1": "8 Mg (4 at 3.04 and 4 at 3.06 Å) and 4 Ca at 3.99 Å [distorted icosahedron]", "Mg2": "8 Mg (4 at 3.15 and 4 at 3.16 Å) and 4 Ba at 3.99 Å [icosahedron]", "Mg3": "9 Mg at 3.04 to 3.57 Å, 2 Ca at 3.53 Å and 1 Ba at 3.68 Å", "Mg4": "8 Mg (4 at 3.06, 2 at 3.16 and 2 at 3.57 Å), 1 Ca at 3.48 Å and 2 Ba at 3.64 Å", "Mg5": "8 Mg at 3.06 to 3.15 Å, 2 Ca at 3.95 Å and 2 Ba at 4.04 Å [icosahedron]"}, "lowest_mixture_of_other_formulas": [{"formula": "Ba2Mg17", "space_group": "R-3m", "share_of_atoms": 0.707, "formation_energy_eV_per_atom": -0.068, "structure_is_from": "the Materials Project"}, {"formula": "CaMg2", "space_group": "P6_3/mmc", "share_of_atoms": 0.25, "formation_energy_eV_per_atom": -0.131, "structure_is_from": "the Materials Project"}, {"formula": "Ba6Mg23", "space_group": "Fm-3m", "share_of_atoms": 0.043, "formation_energy_eV_per_atom": -0.084, "structure_is_from": "the Materials Project"}], "energy_above_that_mixture_meV_per_atom": 44}, "structure": {"cell": {"a": 5.026, "b": 6.192, "c": 10.772}, "sites": [["Ba", "1a", 0, 0, 0], ["Ca", "1g", 0, 0.5, 0.5], ["Mg", "1d", 0.5, 0, 0.5], ["Mg", "1f", 0.5, 0.5, 0], ["Mg", "2q", 0, 0, 0.342], ["Mg", "2r", 0, 0.5, 0.1774], ["Mg", "4v", 0.5, 0.2526, 0.2558]], "relaxed_in": "r²SCAN", "before_relaxation": {"source": "a calculated one from the Alexandria database", "space_group": "Pmmm", "cell": {"a": 5.1, "b": 6.124, "c": 10.755}, "sites": [["Ba", "1a", 0, 0, 0], ["Ca", "1g", 0, 0.5, 0.5], ["Mg", "1d", 0.5, 0, 0.5], ["Mg", "1f", 0.5, 0.5, 0], ["Mg", "2q", 0, 0, 0.3421], ["Mg", "2r", 0, 0.5, 0.1765], ["Mg", "4v", 0.5, 0.2513, 0.2548]]}}, "notes_on_the_results": {"notes": ["No moments survive from a start with parallel spins."]}, "run_times": {"relaxation_and_ground_state": ["The learned potential PET-MAD, first guess at the structure, which DFT may not use (12 atoms): 11 s on 4 vCPUs (AMD EPYC).", "r²SCAN single point, 3 runs (12 atoms): from 13 s (108 k-points, light settings) to 32 s (36 k-points, spin-polarised) on 4 vCPUs (AMD EPYC), summing to 66 s.", "r²SCAN single point (12 atoms, 280 k-points): 12 s on 16 vCPUs (AMD EPYC).", "r²SCAN relaxation, 2 runs (12 atoms, 4 steps): 12 s (120 k-points) and 18 s (280 k-points) on 16 vCPUs (AMD EPYC).", "r²SCAN single point with band energies (12 atoms, 144 k-points, bands at 150 k-points): 10 s on 16 vCPUs (AMD EPYC).", "Together these used 19 vCPU-minutes."]}}